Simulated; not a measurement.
{"formula": "Ti3Ni12Sb", "space_group": "P4/mmm", "property": "Bader charges", "method": {"name": "r²SCAN, with Bader's analysis of the density", "program": "our DFT code", "known_error": "In our tests on over 100 crystals, our DFT code's and VASP's mean charges of an element differed by 0.01 e in the median, and by about 0.3 e at most, in perchlorates, where our DFT code's match a calculation with all the electrons."}, "notes": ["Sites are numbered by element in the order of the structure's list, and are given only where an element's atoms differ by 0.05 e or more.", "A Bader charge is not an oxidation state: in a salt it's usually smaller, and in an alloy it also counts how the atoms share the space.", "Our own script averages the atoms' charges, and gives any maximum of the density on a bond between two like atoms of a non-metal or metalloid to those atoms.", "Electrons between the atoms, as in an electride, count as an atom's unless the density has a maximum there.", "The values leave out spin–orbit coupling."], "structure": {"cell": {"a": 3.604, "c": 14.398}, "sites": [["Ti", "1a", 0, 0, 0], ["Ti", "2g", 0, 0, 0.2456], ["Ni", "1c", 0.5, 0.5, 0], ["Ni", "1d", 0.5, 0.5, 0.5], ["Ni", "2h", 0.5, 0.5, 0.2458], ["Ni", "4i", 0, 0.5, 0.1225], ["Ni", "4i", 0, 0.5, 0.3673], ["Sb", "1b", 0, 0, 0.5]], "relaxed_in": "r²SCAN", "starting_structure": "a calculated one from the Alexandria database"}, "values": {"mean_charges_e": {"Ti": 1.46, "Ni": -0.39, "Sb": 0.28}, "charges_of_unlike_sites_e": {"Ni1": -0.47, "Ni2": -0.16, "Ni3": -0.44, "Ni4": -0.49, "Ni5": -0.29}, "mean_basin_volumes_Å3": {"Ti": 8.9, "Ni": 12.0, "Sb": 16.1}}, "ground_state": {"method": "r²SCAN", "program": "our DFT code", "energy_above_hull_meV_per_atom": 20, "magnetic_order": "none"}, "run_times": {"this_property": ["Our DFT code, r²SCAN single point with Bader charges (16 atoms, 1,176 k-points): 39 s on 16 vCPUs (Intel Xeon)."]}}